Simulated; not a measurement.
{"formula": "WCr2Rh9", "space_group": "R3m", "property": "magnetocrystalline anisotropy and orbital moments", "method": {"name": "r²SCAN with spin–orbit coupling, in the projected form, by second variation, summed by tetrahedra", "program": "dft", "known_error": "On 20 ferromagnetic metals in our tests, given their measured structures and orders, it had the measured easy direction for 16 and the anisotropy constant within a factor of two for 10, but another order can reverse its sign. r²SCAN has no unique form for spins that can tilt. On 60 random magnets with small cells, in the DFT code but with smearing, older PAW data and coarser k-meshes, the spin–orbit part in its multicollinear form, which we trust less, differed from the projected form's by a median of 21%, and had the other sign for 6. In the projected form, second variation came within 10% of self-consistent runs for 56 of the 58 of those that had both."}, "notes": ["With so heavy an element, second variation can be a third off a self-consistent result.", "The anisotropy is for 0 K, and includes the dipolar energy. We haven't tested the orbital moments against measurements.", "The remaining notes are on the crystal's structure and ground state.", "r²SCAN puts the magnetic metals Cr, Fe and Co too low in energy beside many of their compounds, so one that has been made can seem unstable, most of all where that element is among its competing phases.", "r²SCAN can give a metal moments that are too large, or that the real one lacks, and can choose the wrong order."], "values": {"anisotropy_constant_MJ_per_m3": -0.22, "anisotropy_energy_meV_per_magnetic_atom": -0.12, "easy_plane_at_right_angles_to": "c", "direction_is_clear_of_the_k_point_error": true, "orbital_moments_μB": {"spins along c": {"W": -0.006, "Cr1": 0.011, "Cr2": 0.013, "Rh1": 0.012, "Rh3": -0.008}, "spins along a": {"W": -0.007, "Cr1": 0.006, "Cr2": 0.011, "Rh1": 0.007, "Rh3": 0.001}}}, "structure": {"cell": {"a": 5.402, "c": 19.582}, "sites": [["W", "3a", 0, 0, 0], ["Cr", "3a", 0, 0, 0.2197], ["Cr", "3a", 0, 0, 0.44], ["Rh", "9b", 0.1672, 0.8328, 0.5545], ["Rh", "9b", 0.1652, 0.8348, 0.331], ["Rh", "9b", 0.1659, 0.8341, 0.7761]], "relaxed_in": "r²SCAN", "starting_structure": "a calculated one, made by putting other elements into a structure from the Materials Project or the Crystallography Open Database and relaxing it with the learned potential PET-OMat"}, "ground_state": {"method": "r²SCAN", "program": "dft", "energy_above_hull_meV_per_atom": 20, "magnetic_order": "ferrimagnetic"}, "notes_on_the_results": {"notes": ["In the calculated order, spins are opposed in all of the Cr1–Cr2 pairs at 3.82 Å and in all at 4.31 Å. An element's sites are numbered as they come in the structure. The real crystal's pattern can be another.", "Spin–orbit coupling is added to the collinear state by second variation. In r²SCAN the spin moments within atomic spheres are W 0.03, Cr1 −2.62, Cr2 2.76, Rh1 0.06 μB.", "The spins lie in the plane at right angles to c. Along c they cost 0.116 meV per magnetic atom more, so K = −0.224 MJ/m³, to within about 0.079 from the k-points and how they are summed.", "In meV per magnetic atom, the energy along a less that along c is made of −0.186 from spin–orbit coupling in second variation with smearing, +0.081 from removing the smearing and −0.010 from the dipolar fields between the atoms (without a sample's shape). Half the change in each element's spin–orbit energy is W −0.229, Cr −0.058, Rh +0.091. That splits what two elements cause together equally between them, and would add up to the first part if second order were exact.", "Orbital moments are means over a site's atoms, projected on orthogonalised (Löwdin) atomic orbitals, in second variation, and positive where parallel to the atom's spin.", "The dipolar part is summed over the spin density of the run without spin–orbit coupling. It leaves out each atom's field on itself, taking an atom to be all the points that lie nearest to it. With touching spheres as the atoms, it would be −0.011 meV per magnetic atom, in place of −0.010.", "In its projected form, r²SCAN sees the spin density only along the direction that is being tested, so a tilt of the spins away from that direction has no exchange field.", "The finest k-mesh has 6,615 points. The directions' energies are summed on it by tetrahedra, which have no smearing but converge more slowly with the k-mesh. The density, the spin and orbital moments and the elements' shares have a Gaussian smearing of 0.1 eV. The PAW data and the cutoff, of 528 eV, are the defaults of the DFT code."]}, "run_times": {"this_property": ["r²SCAN single point (12 atoms, 245 k-points, spin-polarised): 27 s on 8 vCPUs (Intel Xeon).", "NumPy and SciPy, dipolar sum over the spin density: 4 s on 8 vCPUs (Intel Xeon).", "r²SCAN single point with force-theorem magnetic anisotropy, continued from the converged state, 2 runs (12 atoms, 245 k-points, spin-polarised): 4.6 min (1,960-point k-mesh for the non-self-consistent bands) and 9.9 min (6,615-point k-mesh for the non-self-consistent bands) on 8 vCPUs (Intel Xeon).", "Together these used 2.0 vCPU-hours."]}}